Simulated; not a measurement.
{"formula": "AgScSnTe3", "space_group": "Cmcm", "property": "orbital make-up of the electronic states", "method": {"name": "r²SCAN+rVV10, with Löwdin's projections of the states", "program": "our DFT code", "known_error": "In our tests on 61 crystals, our DFT code and VASP agreed within 0.05 eV on a centre and 1 point on a share nine times in ten, but another choice of orbitals often changes a share by 10 to 60% of itself, and typically moves a centre by 0.1 eV, or by 0.3 for an early metal's d and 0.7 for a metal's p."}, "notes": ["Our DFT code projects the states on free atoms' orbitals, made orthogonal by Löwdin's method, and our own script averages over energy, so counts and shares are approximate.", "A shell's centre is the mean energy of the middle 80% of its filled states, over all its element's atoms, and its marks are the means around their 10% and 90% points. Its count includes its share of the bonds, so a formally empty shell has one too.", "Energies are from the valence-band top, and states are counted down to −12 eV, or −17 for Sc 3d, Sn 5s, Sn 5p, Te 5s and Te 5p. A shell may have gaps between its marks, so its centre is a mean and needn't be a level. Weight in a distant band can pull a mark far out, and the centre too.", "The shares of the highest filled and the lowest empty state are means over any states that are degenerate with them. Those within 0.3 eV can differ, since a flatter band nearby can outweigh that state.", "The rest of the states lies in shells that aren't named, such as most elements' outer s, or in no orbital, as between the atoms. Most metals' empty p shells aren't projected on, so their neighbours' counts and shares take in part of that weight.", "The d shell of Sc is wide enough to take in part of the neighbours' states, so its weight in the filled states can be too high.", "These states are calculated without spin–orbit coupling, which would split Sn 5p and Te 5p, and could mix or swap the make-up of the band edges.", "The remaining notes are on the crystal's structure and ground state.", "r²SCAN+rVV10 puts Cu's and Ag's filled d levels too high, so such a compound's gap is typically 0.6 to 1.1 eV too narrow, and can close.", "With spin–orbit coupling a gap in r²SCAN+rVV10 is usually too narrow, so it needn't be nearer the real one than the gap without."], "structure": {"cell": {"a": 4.224, "b": 14.292, "c": 10.893}, "sites": [["Ag", "4c", 0, 0.471, 0.25], ["Sc", "4a", 0, 0, 0], ["Sn", "4c", 0, 0.7673, 0.25], ["Te", "4c", 0, 0.096, 0.25], ["Te", "8f", 0, 0.3575, 0.0485]], "relaxed_in": "r²SCAN+rVV10", "starting_structure": "a calculated one from the Open Quantum Materials Database"}, "values": {"filled_shells": {"Ag 4d": {"electrons_per_atom": 9.8, "centre_eV": -4.8, "lower_mark_eV": -5.3, "upper_mark_eV": -3.0}, "Sc 3d": {"electrons_per_atom": 1.7, "centre_eV": -2.33, "lower_mark_eV": null, "upper_mark_eV": -0.9}, "Sn 5s": {"electrons_per_atom": 1.9, "centre_eV": -6.43, "lower_mark_eV": -8.6, "upper_mark_eV": -1.7}, "Sn 5p": {"electrons_per_atom": 1.8, "centre_eV": null, "lower_mark_eV": null, "upper_mark_eV": -1.5}, "Te 5s": {"electrons_per_atom": 1.8, "centre_eV": -11.3, "lower_mark_eV": -12.0, "upper_mark_eV": -7.8}, "Te 5p": {"electrons_per_atom": 4.6, "centre_eV": -2.7, "lower_mark_eV": -5.4, "upper_mark_eV": -0.9}}, "shares_within_0.3_eV_of_the_valence_band_top_percent": {"Te 5p": 72, "Sc 3d": 8, "Ag 4d": 7, "Sn 5s": 6, "Sn 5p": 4, "Te 5s": 1, "the rest": 3}, "shares_within_0.3_eV_of_the_conduction_band_bottom_percent": {"Sn 5p": 40, "Sc 3d": 37, "Te 5p": 10, "Ag 4d": 2, "Te 5s": 1, "the rest": 10}, "shares_of_the_highest_filled_state_percent": {"Te 5p": 89, "Ag 4d": 10, "the rest": 1}, "shares_of_the_lowest_empty_state_percent": {"Sn 5p": 45, "Sc 3d": 34, "Te 5p": 7, "Ag 4d": 2, "the rest": 13}}, "ground_state": {"method": "r²SCAN+rVV10", "program": "our DFT code", "energy_above_hull_meV_per_atom": 80, "magnetic_order": "none"}, "notes_on_the_results": {"notes": ["Part of Sn 5p lies far down, among the s bands, which pull its lower mark down to −10.4 eV, and can pull its centre too, which comes out at −4.00 eV, so neither is given as a value.", "Part of Sc 3d lies far down, among the s bands, which pull its lower mark down to −7.0 eV, so that isn't given as a value."]}, "run_times": {"this_property": ["Our DFT code, r²SCAN+rVV10 single point with density of states (12 atoms, 147 k-points, 980-point k-mesh for the density of states): 46 s on 16 vCPUs (AMD EPYC)."]}}